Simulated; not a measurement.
{"formula": "(NO2)2(S3O10)", "space_group": "Cc", "property": "electric field gradients and quadrupole couplings", "method": {"name": "r²SCAN+rVV10", "program": "dft", "known_error": "In our tests on 74 crystals, 83 quadrupole couplings of various elements lay typically 10% from the measured ones, and within 25% four times in five, though small ones can be far off."}, "notes": ["The gradients are for atoms at rest. Vzz is the tensor's principal value of largest size. A coupling is the size of eQVzz/h, for the isotope's tabulated quadrupole moment Q (Stone, IAEA, INDC(NDS)-0833, 2021). A site's number counts its element's sites in the structure's order.", "The remaining notes are on the crystal's structure and ground state.", "In a crystal of molecules, the gap in r²SCAN+rVV10 was typically 35 to 45% narrower than by G₀W₀ in our tests."], "caution": "Some of these results are doubtful; see the notes after them.", "structure": {"cell": {"a": 19.249, "b": 7.055, "c": 7.485, "beta": 101.62}, "sites": [["N", "4a", 0, 0.154, 0], ["N", "4a", 0.1941, 0.3461, 0.3443], ["S", "4a", 0.1999, 0.1791, 0.842], ["S", "4a", 0.3471, 0.2225, 0.9896], ["S", "4a", 0.4944, 0.1792, 0.9963], ["O", "4a", 0.0325, 0.4969, 0.5145], ["O", "4a", 0.0582, 0.1258, 0.0244], ["O", "4a", 0.1358, 0.374, 0.3104], ["O", "4a", 0.1617, 0.0029, 0.8211], ["O", "4a", 0.1952, 0.2912, 0.0009], ["O", "4a", 0.1964, 0.2911, 0.6794], ["O", "4a", 0.2526, 0.3238, 0.3775], ["O", "4a", 0.2852, 0.0903, 0.8876], ["O", "4a", 0.347, 0.2243, 0.1794], ["O", "4a", 0.3471, 0.397, 0.8928], ["O", "4a", 0.4091, 0.0904, 0.9522], ["O", "4a", 0.4415, 0.3235, 0.4751], ["O", "4a", 0.4982, 0.2909, 0.837], ["O", "4a", 0.4987, 0.2916, 0.1595]], "relaxed_in": "r²SCAN+rVV10", "starting_structure": "a calculated one from the Materials Project"}, "values": {"sites": {"N1": {"Vzz_1e21_V_per_m2": -0.32, "asymmetry": 0.29, "Vzz_axis": "towards a neighbouring O", "isotope": "14N", "quadrupole_coupling_size_MHz": 0.158, "highest_NQR_line_MHz": 0.13}, "N2": {"Vzz_1e21_V_per_m2": -0.33, "asymmetry": 0.01, "Vzz_axis": "towards a neighbouring O", "isotope": "14N", "quadrupole_coupling_size_MHz": 0.163, "highest_NQR_line_MHz": 0.122}, "S1": {"Vzz_1e21_V_per_m2": 9.57, "asymmetry": 0.1, "isotope": "33S", "quadrupole_coupling_size_MHz": 16.1, "highest_NQR_line_MHz": 8.04}, "S2": {"Vzz_1e21_V_per_m2": -7.9, "asymmetry": 0.21, "isotope": "33S", "quadrupole_coupling_size_MHz": 13.3, "highest_NQR_line_MHz": 6.68}, "S3": {"Vzz_1e21_V_per_m2": 9.57, "asymmetry": 0.1, "isotope": "33S", "quadrupole_coupling_size_MHz": 16.1, "highest_NQR_line_MHz": 8.05}, "O1": {"Vzz_1e21_V_per_m2": 12.5, "asymmetry": 0.34, "isotope": "17O", "quadrupole_coupling_size_MHz": 7.74, "highest_NQR_line_MHz": 2.27}, "O2": {"Vzz_1e21_V_per_m2": 13.2, "asymmetry": 0.03, "isotope": "17O", "quadrupole_coupling_size_MHz": 8.15, "highest_NQR_line_MHz": 2.44}, "O3": {"Vzz_1e21_V_per_m2": 13.2, "asymmetry": 0.03, "isotope": "17O", "quadrupole_coupling_size_MHz": 8.16, "highest_NQR_line_MHz": 2.45}, "O4": {"Vzz_1e21_V_per_m2": 12.5, "asymmetry": 0.34, "isotope": "17O", "quadrupole_coupling_size_MHz": 7.75, "highest_NQR_line_MHz": 2.27}, "O5": {"Vzz_1e21_V_per_m2": 12.8, "asymmetry": 0.28, "isotope": "17O", "quadrupole_coupling_size_MHz": 7.92, "highest_NQR_line_MHz": 2.34}, "O6": {"Vzz_1e21_V_per_m2": 12.7, "asymmetry": 0.28, "isotope": "17O", "quadrupole_coupling_size_MHz": 7.89, "highest_NQR_line_MHz": 2.33}, "O7": {"Vzz_1e21_V_per_m2": 12.6, "asymmetry": 0.05, "isotope": "17O", "quadrupole_coupling_size_MHz": 7.81, "highest_NQR_line_MHz": 2.34}, "O8": {"Vzz_1e21_V_per_m2": 16.5, "asymmetry": 0.9, "isotope": "17O", "quadrupole_coupling_size_MHz": 10.2, "highest_NQR_line_MHz": 2.74}, "O9": {"Vzz_1e21_V_per_m2": 11.9, "asymmetry": 0.19, "isotope": "17O", "quadrupole_coupling_size_MHz": 7.34, "highest_NQR_line_MHz": 2.19}, "O10": {"Vzz_1e21_V_per_m2": 11.9, "asymmetry": 0.29, "isotope": "17O", "quadrupole_coupling_size_MHz": 7.37, "highest_NQR_line_MHz": 2.18}, "O11": {"Vzz_1e21_V_per_m2": 16.4, "asymmetry": 0.9, "isotope": "17O", "quadrupole_coupling_size_MHz": 10.2, "highest_NQR_line_MHz": 2.74}, "O12": {"Vzz_1e21_V_per_m2": 12.6, "asymmetry": 0.05, "isotope": "17O", "quadrupole_coupling_size_MHz": 7.81, "highest_NQR_line_MHz": 2.34}, "O13": {"Vzz_1e21_V_per_m2": 12.8, "asymmetry": 0.29, "isotope": "17O", "quadrupole_coupling_size_MHz": 7.91, "highest_NQR_line_MHz": 2.34}, "O14": {"Vzz_1e21_V_per_m2": 12.8, "asymmetry": 0.28, "isotope": "17O", "quadrupole_coupling_size_MHz": 7.89, "highest_NQR_line_MHz": 2.33}}}, "ground_state": {"method": "r²SCAN+rVV10", "program": "dft", "energy_above_hull_meV_per_atom": 0, "magnetic_order": "none"}, "notes_on_the_results": {"notes": ["By Löwdin's projections, N1's p orbital along the axis of Vzz holds 0.98 electrons, and the two across it 1.06 each on average; N2's p orbital along the axis of Vzz holds 0.98 electrons, and the two across it 1.06 each on average. These counts move charge from anions to cations, so they compare only between sites with like neighbours, and to about 0.03 electron. In our tests an imbalance of under 0.2 electron followed the gradient poorly.", "Where the asymmetry is near 1, Vzz's sign and axis say little."]}, "run_times": {"this_property": ["r²SCAN+rVV10 single point with electric field gradients (38 atoms, 100 k-points): 23 s on 16 vCPUs (AMD EPYC).", "r²SCAN+rVV10 single point (38 atoms, 100 k-points): 41 s on 16 vCPUs (AMD EPYC).", "Together these used 17 vCPU-minutes."]}}